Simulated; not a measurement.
{"formula": "Tl4Ta2S11", "space_group": "P-1", "property": "relaxed structure and ground state", "method": {"name": "r²SCAN0", "program": "dft", "in_general": "The crystal is relaxed with density functional theory in a plane-wave PAW code, using r²SCAN0, a hybrid of r²SCAN with a quarter of exact exchange, with spin. DFT starts from a learned potential's guess (PET-MAD or PET-OMat) where that lies near the starting structure, and from the starting structure too where the guess goes far. A few collinear magnetic orders are tried wherever a moment survives, and the relaxation keeps the starting symmetry unless such an order lowers it. All this is at 0 K, for perfectly ordered crystals, without zero-point energy, spin–orbit coupling, a Hubbard U or long-range dispersion forces. Here r²SCAN relaxes each crystal first and searches its magnetic orders. r²SCAN0 then relaxes it again on a coarser k-mesh, and its energy is corrected to the usual mesh by the change that r²SCAN shows between the two. In HSE06, where we tested it, that leaves an error of about 2 meV per atom in an insulator, and up to 20 in a metal. Where both functionals give a crystal no moments and a gap of over 0.15 eV, and r²SCAN shows that the coarser mesh displaces its structure, that is corrected in the same way.", "caveats": ["Here k is in the reciprocal axes of the conventional cell. r²SCAN0 is meant for wide gaps. In our tests, those that it put under 5 eV were 0.8 eV too wide on average.", "Spin–orbit coupling, which is left out, may narrow this gap. In our tests on 202 insulators with thallium, pooled over methods from PBE and r²SCAN to hybrids and G₀W₀, it took 0.15 eV off the gap in the median, and up to 1.0."]}, "values": {"volume_Å3_per_atom": 27.03, "density_g_per_cm3": 5.54, "formation_energy_eV_per_atom": -0.725, "band_gap_eV": 3.16, "least_direct_gap_eV": 3.22, "magnetic_order": "none"}, "structure": {"cell": {"a": 8.059, "b": 9.054, "c": 13.29, "alpha": 72.08, "beta": 88.88, "gamma": 84.83}, "sites": [["Tl", "2i", 0.0025, 0.2709, 0.3841], ["Tl", "2i", 0.2596, 0.5799, 0.9133], ["Tl", "2i", 0.2849, 0.0377, 0.9281], ["Tl", "2i", 0.447, 0.2382, 0.528], ["Ta", "2i", 0.1609, 0.8888, 0.3091], ["Ta", "2i", 0.3739, 0.638, 0.1938], ["S", "2i", 0.0196, 0.3173, 0.6178], ["S", "2i", 0.0909, 0.9343, 0.751], ["S", "2i", 0.1075, 0.5715, 0.149], ["S", "2i", 0.1102, 0.8059, 0.1287], ["S", "2i", 0.1261, 0.1358, 0.1693], ["S", "2i", 0.2247, 0.9554, 0.4544], ["S", "2i", 0.2278, 0.6025, 0.3876], ["S", "2i", 0.3988, 0.5067, 0.6878], ["S", "2i", 0.4551, 0.3593, 0.255], ["S", "2i", 0.4489, 0.8682, 0.2427], ["S", "2i", 0.4974, 0.2947, 0.9667]], "relaxed_in": "r²SCAN0", "starting_structure": "a measured one from the Crystallography Open Database", "before_relaxation": {"space_group": "P-1", "cell": {"a": 7.837, "b": 8.902, "c": 13.176, "alpha": 72.69, "beta": 88.74, "gamma": 85.67}, "sites": [["Tl", "2i", 0.0016, 0.2809, 0.382], ["Tl", "2i", 0.249, 0.5836, 0.9148], ["Tl", "2i", 0.2805, 0.0342, 0.9317], ["Tl", "2i", 0.4362, 0.2377, 0.5264], ["Ta", "2i", 0.1626, 0.8912, 0.3095], ["Ta", "2i", 0.3792, 0.6347, 0.1955], ["S", "2i", 0.027, 0.3195, 0.6167], ["S", "2i", 0.0966, 0.9327, 0.7501], ["S", "2i", 0.104, 0.5601, 0.1519], ["S", "2i", 0.107, 0.8018, 0.13], ["S", "2i", 0.1286, 0.1423, 0.1677], ["S", "2i", 0.2274, 0.9607, 0.4554], ["S", "2i", 0.2299, 0.5995, 0.3903], ["S", "2i", 0.3858, 0.5087, 0.6865], ["S", "2i", 0.4588, 0.3504, 0.2578], ["S", "2i", 0.4595, 0.8722, 0.243], ["S", "2i", 0.4888, 0.2976, 0.967]]}}, "measured": ["Measured at an unlisted temperature: a = 7.837 Å, b = 8.902 Å, c = 13.176 Å, α = 72.69°, β = 88.74° and γ = 85.67° (Teske and Bensch, Zeitschrift für anorganische und allgemeine Chemie 627, 385, 2001; COD 1535383). The relaxed volume is 5.0% larger. In the measured cell, the relaxed fractional coordinates put every atom within 0.11 Å of its measured place."], "notes_on_the_results": {"notes": ["Relaxed Tl₄Ta₂S₁₁: space group P-1, 34 atoms in the primitive cell, 27.03 Å³ per atom, 5.54 g/cm³", "Neighbours: Tl1 has 9 S at 3.10 to 3.71 Å [2 more S at 3.94 to 4.04 Å]. Tl2 and Tl3 have 6 S at 2.98 to 3.44 Å [more S from 3.58 Å]. Tl4 has 9 S (2 at 3.01 and 7 at 3.38 to 3.70 Å, the nearest two 73° apart). Ta1 and Ta2 have 7 S at 2.27 to 2.77 Å [distorted TaS₇ pentagonal bipyramid]. S1 has 1 S at 2.05 Å, 1 Ta at 2.42 Å (S–S–Ta 67°) and 3 Tl (1 at 3.27, 1 at 3.70 and 1 at 3.71 Å). S2 and S3 have 1 S at 2.06 to 2.07 Å, 1 Ta at 2.41 to 2.45 Å (S–S–Ta 64 to 67°) and 3 Tl at 3.10 to 3.60 Å. S4 has 1 S at 2.06 Å, 2 Ta at 2.50 and 2.77 Å and 2 Tl at 3.23 and 3.37 Å. S5 has 1 S at 2.07 Å, 1 Ta at 2.43 Å (S–S–Ta 66°) and 1 Tl at 3.53 Å. S6 has 1 Ta at 2.27 Å and 3 Tl (1 at 3.01, 1 at 3.12 and 1 at 3.16 Å). S7 has 1 S at 2.05 Å, 2 Ta at 2.49 and 2.75 Å and 3 Tl (1 at 3.46, 1 at 3.57 and 1 at 3.66 Å). S8 has 1 S at 2.07 Å, 1 Ta at 2.44 Å (S–S–Ta 65°) and 4 Tl at 3.38 to 3.68 Å. S9 has 1 S at 2.07 Å, 1 Ta at 2.43 Å (S–S–Ta 65°) and 2 Tl at 3.14 and 3.45 Å. S10 has 2 Ta at 2.48 and 2.49 Å (87° apart) and 2 Tl at 3.01 and 3.07 Å. S11 has 1 Ta at 2.29 Å and 4 Tl at 2.98 to 3.26 Å. The shortest Ta–Ta distance is 3.43 Å, Tl–Ta 3.75 Å and Tl–Tl 3.90 Å.", "Formation energy: −0.725 eV per atom, from hcp Tl (space group P6_3/mmc), bcc Ta (space group Im-3m) and orthorhombic S₈ (space group Fddd).", "Magnetism: no moments.", "r²SCAN had relaxed the crystal to 26.78 Å³ per atom.", "Band gap (r²SCAN0): 3.16 eV, indirect, from a point near k = (−0.16, 0.21, 0.05) to the zone-boundary point k = (0, 0, 0.5). The least direct gap is 3.22 eV, at a point near k = (0.15, −0.18, 0.07). Spin–orbit coupling, which is left out, may narrow this gap. In our tests on 202 insulators with thallium, pooled over methods from PBE and r²SCAN to hybrids and G₀W₀, it took 0.15 eV off the gap in the median, and up to 1.0. On this structure r²SCAN's gap is 1.74 eV, and its least direct gap is 1.79 eV. Here k is in the reciprocal axes of the conventional cell. r²SCAN0 is meant for wide gaps. In our tests, those that it put under 5 eV were 0.8 eV too wide on average."]}, "run_times": {"this_calculation": ["The learned potential PET-MAD, first guess at the structure, which DFT may not use (34 atoms): 15 s on 4 vCPUs (Intel Xeon).", "r²SCAN single point, 2 runs (34 atoms): 31 s (60 k-points) and 44 s (18 k-points, spin-polarised) on 16 vCPUs (Intel Xeon).", "r²SCAN single point (34 atoms, 8 k-points): 14 s on 4 vCPUs (AMD EPYC).", "r²SCAN relaxation, 2 runs (34 atoms): 40 s (18 k-points, 9 steps) and 45 s (60 k-points, 2 steps) on 16 vCPUs.", "r²SCAN0 relaxation (34 atoms, 8 k-points, 10 steps): 3.6 min on 32 vCPUs (AMD EPYC).", "r²SCAN single point with band energies, 3 runs (34 atoms, 18 k-points): from 16 s (bands at 15 k-points) to 51 s (bands at 60 k-points) on 16 vCPUs, summing to 1.9 min.", "r²SCAN0 single point with band energies (34 atoms, 6 k-points, bands at 4 k-points): 36 s on 32 vCPUs (AMD EPYC).", "Together these used 3.5 vCPU-hours."]}}